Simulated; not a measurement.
{"formula": "CaAg4F7", "space_group": "P-1", "property": "plasma frequency and Fermi velocity", "method": {"name": "r²SCAN", "program": "Our DFT code and BoltzTraP2 26.3.1", "known_error": "In our tests on 28 metals, its plasma frequencies missed the measured ones by 13% in the median and were mostly too high, most of all in the magnets Fe and FeSn, at 1.7 and 2.6 times the measured."}, "notes": ["BoltzTraP2 interpolated the bands from 1576 irreducible k-points. The sums over the Fermi surface are at 300 K, without spin–orbit coupling. The plasma frequency is Drude's, unscreened. All electrons are taken to have one mean free path λ, which isn't calculated. Correlations that make electrons heavier are left out.", "These are the figures of the magnetic order that is given, and can change much with that order.", "The remaining notes are on the crystal's structure and ground state.", "Without a U, r²SCAN can turn an insulating oxide or halide with moments into a metal.", "r²SCAN can give a metal moments that are too large, or that the real one lacks, and can choose the wrong order."], "caution": "Some of these results are doubtful; see the notes after them.", "structure": {"cell": {"a": 4.37, "b": 6.077, "c": 7.272, "alpha": 76.88, "beta": 88.74, "gamma": 80.48}, "sites": [["Ag", "2i", 0.1136, 0.7252, 0.4722], ["Ag", "2i", 0.428, 0.3357, 0.164], ["Ca", "1a", 0, 0, 0], ["F", "1d", 0.5, 0, 0], ["F", "2i", 0.0603, 0.846, 0.7455], ["F", "2i", 0.0905, 0.6468, 0.1843], ["F", "2i", 0.3873, 0.2791, 0.516]], "relaxed_in": "r²SCAN", "starting_structure": "a calculated one from the Alexandria database"}, "values": {"plasma_frequency_eV": 1.57, "rms_fermi_velocity_1e5_m_per_s": 4.1, "resistivity_times_mean_free_path_1e-16_ohm_m2": 81.9, "lowest_plasma_frequency_eV": 0.04, "highest_plasma_frequency_eV": 2.7, "resistivity_times_mean_free_path_along_best_axis_1e-16_ohm_m2": 27.5, "resistivity_times_mean_free_path_along_worst_axis_1e-16_ohm_m2": null}, "ground_state": {"method": "r²SCAN", "program": "our DFT code", "energy_above_hull_meV_per_atom": 88, "magnetic_order": "antiferromagnetic", "kind_of_order_is_decided_in_this_method": false}, "repeats": [{"of": "a sum over the Fermi surface", "report": ["Where the record gives no value, any figure that this repeat has for it isn't a value either.", "Fermi surface at 300 K, on the structure that our DFT code relaxed, by BoltzTraP2 on VASP's bands in r²SCAN without spin–orbit coupling.", "The plasma frequency is 2.70 eV along a, 0.20 at 2° from c and 0.04 normal to the ac plane, with a root mean square of 1.57. The root-mean-square velocity is 4.10 × 10⁵ m/s. On its own k-mesh and at 300 K, this sum has 0.086 states per eV and atom at the Fermi level.", "With one mean free path for all electrons, the resistivity times that path is 27.5 × 10⁻¹⁶ Ω m² along a, 5000 at 2° from c and over 100000 normal to the ac plane, with a harmonic mean of 81.9. In a table or target, no product counts as more than 999. A larger product is only rough, and the k-mesh's noise can make it far too low.", "Each run chooses its own uniform k-mesh, which here has 3,150 points, so part of any difference from another run may be the mesh's.", "A plasma frequency under 0.2 eV may be mostly the k-mesh's noise."], "run_times": {"this_calculation": ["BoltzTraP2, band interpolation and Boltzmann transport, 3 runs (12 atoms, 4 bands): from 4 s (221 irreducible k-points) to 9 s (1,576 irreducible k-points) on 4 vCPUs (AMD EPYC), summing to 17 s."]}}], "notes_on_the_results": {"notes": ["The plasma frequency is 2.70 eV along a, 0.20 at 2° from c and 0.04 normal to the ac plane, with a root mean square of 1.57. On their own k-mesh, these sums have 0.086 states per eV and atom at the Fermi level.", "The resistivity times λ is 27.5 × 10⁻¹⁶ Ω m² along a, 5000 at 2° from c and over 100000 normal to the ac plane, with a harmonic mean of 81.9. A product of over 999 isn't given as a value, since it is only rough, and the k-mesh's noise can make it far too low.", "A plasma frequency under 0.2 eV may be mostly the k-mesh's noise.", "Its free electrons move almost only along one direction. Such a metal often opens a gap by a Peierls distortion, which needs a larger cell or less symmetry than the relaxation allows.", "The remaining notes are on the crystal's structure and ground state.", "The magnetic order is undecided, since the lowest states are too close to rank with confidence.", "The ground state's Fermi level lies about 0.6 eV below a gap of about 1.0 eV, with 1 hole between them for every 12 atoms."]}, "run_times": {"this_property": ["Our DFT code, r²SCAN single point with band energies, 8 runs (12 atoms, 462 k-points, spin-polarised): from 64 s to 2.1 min (both of those: bands at 320 k-points) on 16 vCPUs, summing to 11 min.", "BoltzTraP2, band interpolation and Boltzmann transport, 3 runs (12 atoms, 4 bands): from 3 s (221 irreducible k-points) to 10 s (1,576 irreducible k-points) on 4 vCPUs (AMD EPYC), summing to 16 s.", "Together these used 2.9 vCPU-hours."]}}